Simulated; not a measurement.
{"formula": "V5Ge3B", "space_group": "P6_3/mcm", "property": "orbital make-up of the electronic states", "method": {"name": "r²SCAN, with Löwdin's projections of the states", "program": "our DFT code", "known_error": "In our tests on 61 crystals, our DFT code and VASP agreed within 0.05 eV on a centre and 1 point on a share nine times in ten, but another choice of orbitals often changes a share by 10 to 60% of itself, and typically moves a centre by 0.1 eV, or by 0.3 for an early metal's d and 0.7 for a metal's p."}, "notes": ["Our DFT code projects the states on free atoms' orbitals, made orthogonal by Löwdin's method, and our own script averages over energy, so counts and shares are approximate.", "A shell's centre is the mean energy of the middle 80% of its filled states, over all its element's atoms, and its marks are the means around their 10% and 90% points. Its count includes its share of the bonds, so a formally empty shell has one too.", "Energies are from the Fermi level, and states are counted down to −17 eV. A shell may have gaps between its marks, so its centre is a mean and needn't be a level. Weight in a distant band can pull a mark far out, and the centre too.", "Densities of states are of both spins, and are converged to about 5%, except beside narrow peaks and in dips. Those at the Fermi level are averaged over about 0.1 eV, so beside a steep edge they take in its tail.", "The rest of the states lies in shells that aren't named, such as most elements' outer s, or in no orbital, as between the atoms. Most metals' empty p shells aren't projected on, so their neighbours' counts and shares take in part of that weight."], "caution": "The crystal's structure or ground state is in some doubt; see the notes after the results.", "values": {"filled_shells": {"V 3d": {"electrons_per_atom": 4.0, "centre_eV": -2.22, "lower_mark_eV": -5.3, "upper_mark_eV": -0.5}, "Ge 4s": {"electrons_per_atom": 1.3, "centre_eV": -9.74, "lower_mark_eV": -11.6, "upper_mark_eV": -6.0}, "Ge 4p": {"electrons_per_atom": 3.0, "centre_eV": -3.96, "lower_mark_eV": -7.2, "upper_mark_eV": -2.0}, "B 2p": {"electrons_per_atom": 2.5, "centre_eV": -3.81, "lower_mark_eV": -7.5, "upper_mark_eV": -1.9}}, "states_at_the_fermi_level_per_eV_per_atom": 0.46, "mean_states_per_eV_per_atom_in_ranges_from_the_fermi_level": {"−1.5 to 0 eV": 0.56, "−0.3 to 0 eV": 0.59, "0 to 0.3 eV": 0.49, "0 to 1.5 eV": 0.85}, "shares_at_the_fermi_level_percent": {"V 3d": 93, "Ge 4p": 3, "B 2p": 1, "the rest": 3}, "states_at_the_fermi_level_per_eV_per_atom_of_its_element": {"V 3d": 0.76, "Ge 4s": 0.003, "Ge 4p": 0.045, "B 2p": 0.036}}, "structure": {"cell": {"a": 7.344, "c": 4.902}, "sites": [["V", "4d", "1/3", "2/3", 0], ["V", "6g", 0.2416, 0, 0.25], ["Ge", "6g", 0.5997, 0, 0.25], ["B", "2b", 0, 0, 0]], "relaxed_in": "r²SCAN", "starting_structure": "a calculated one from the Materials Project"}, "ground_state": {"method": "r²SCAN", "program": "our DFT code", "energy_above_hull_meV_per_atom": 9, "magnetic_order": "antiferromagnetic"}, "notes_on_the_results": {"notes": ["Within 1.5 eV of the Fermi level the density of states, per eV and atom and averaged over about 0.1 eV, is highest (1.16) at +0.90 eV. Within 1.5 eV of the Fermi level it is lowest (0.37) at −0.65 eV.", "The remaining notes are on the crystal's structure and ground state.", "DFT often gives a metal weak moments that the real one lacks, so this one's may not be real."]}, "run_times": {"this_property": ["Our DFT code, r²SCAN single point with density of states (18 atoms, 252 k-points, 1,694-point k-mesh for the density of states, spin-polarised): 2.6 min on 16 vCPUs (AMD EPYC)."]}}